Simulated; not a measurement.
{"formula": "MgMnSn4", "space_group": "I4/mcm", "property": "magnetic moments under pressure", "method": {"name": "r²SCAN, from cells of slightly less and more volume with the shape and atoms relaxed, at 0 K", "program": "dft", "known_error": "In our tests of r²SCAN on three strongly magnetic metals, the net moment's fall with pressure was within 12% of the measured one in two of them, but three times too small in YFe₂, and in 29 crystals whose d ln m/d ln V was 1 or more, another meta-GGA found no magnetic order in half, and typically differed by a factor of two in the rest."}, "notes": ["The values leave out spin–orbit coupling.", "The remaining notes are on the crystal's structure and ground state.", "r²SCAN puts grey tin, the reference for Sn, about 0.1 eV per atom too far below white tin, the metal (against the real difference in Mehl et al., arXiv:2010.07168). So a metal's formation energy can be about 0.1 eV too high for each Sn atom, as our fit to measured intermetallics also finds, with a wide scatter. That changes its energy above the hull only where elemental Sn is a competing phase.", "r²SCAN can give a metal moments that are too large, or that the real one lacks, and can choose the wrong order."], "structure": {"cell": {"a": 6.87, "c": 11.763}, "sites": [["Mg", "4c", 0, 0, 0], ["Mn", "4a", 0, 0, 0.25], ["Sn", "16l", 0.1572, 0.6572, 0.1386]], "relaxed_in": "r²SCAN", "starting_structure": "a calculated one from the Alexandria database"}, "values": {"log_moment_slope_with_log_volume": 0.8, "hydrostatic_bulk_modulus_GPa": 51.3}, "ground_state": {"method": "r²SCAN", "program": "dft", "energy_above_hull_meV_per_atom": 90, "magnetic_order": "antiferromagnetic"}, "notes_on_the_results": {"notes": ["With 2% less and more volume (steps of 0.02 in ln V), and the shape and atoms relaxed, in the same magnetic order, the pressure changes by +1.08 and −0.98 GPa, which is a bulk modulus of 51.3 GPa. Each 1% of volume changes a by 0.33% and c by 0.35%.", "The integral of the spin density's size, which is 0.75 μB per atom, changes by −1.65% when squeezed and by +1.53% when stretched, so d ln m/d ln V is 0.80."]}, "run_times": {"this_property": ["r²SCAN relaxation in a fixed cell, 5 runs (12 atoms, 7×7×7 k-mesh, spin-polarised): from 11 s (1 step) to 84 s (3 steps) on 16 vCPUs, summing to 4.0 min."]}}